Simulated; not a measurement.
{"film": "amorphous In–Ga–Zn oxide (In:Ga:Zn = 1:3:2)", "defect": "one Cl in place of an O", "series": "Cl atoms in place of O in amorphous In–Ga–Zn oxide (In:Ga:Zn = 1:3:2), from site to site", "method": "Plane-wave PAW DFT in our DFT code, at the one k-point (¼, ¼, ¼) and at the film's own fixed lattice. r²SCAN found the structures, with the middle of a smooth cutoff at 330 eV in the searches and then at 540 eV. HSE06, DD-PBE0 and HISS are single points at those structures, at 510 eV. DD-PBE0 has 1/ε∞ = 0.294 of exact exchange, by the film's calculated ε∞, and HISS is a double range-separated hybrid. An even number of electrons was relaxed without spin, and then tested for a lower magnetic state in r²SCAN, but not in the hybrids. \"HSE06, relaxed\" is no single point, but has each structure converged again in HSE06. At each charge DFT relaxed starting structures about the site. Where a first round of those gave a form of the wanted sort, with an even number of electrons, a learned potential proposed more. The lowest form of that sort was taken, which needn't be the lowest in the cell. Where hops were searched, it then settled, step by step, into any lower minimum that it reaches with its charge kept, either over less than 0.2 eV or, if that minimum is no hop away, by a way no higher than its lowest hop. The film wasn't annealed about it. At +1 it's the ion Cl⁻ at the chosen O's site, or within 2.5 Å of it. At −1, r²SCAN searched for a form that traps two further electrons on metals, of which one lies within 4.2 Å of that site or of the ion. Where there is none, or the level (+1/−1) lies over the conduction edge, it's a shallow donor as far as this search shows, and any such trap is at most metastable. Its starts had the ion at or beside its site, so that form and level are for an ion that has had no time to diffuse away. Parting into a neutral vacancy and a distant ion is often lower, and is estimated apart, where both were calculated. That adds the vacancy's formation energy to that of the added ion that is its cell's lowest in r²SCAN, with no interaction or barrier. Charge 0 wasn't searched, since all three traps of one electron that we tested gave it to the band in a larger cell. A formation energy has the Fermi level at the same method's conduction edge, counts Cl from ½Cl₂ and O from ½O₂ at rest, and has Kumagai and Oba's correction for a charge's images. A level (q/q′) is the Fermi level at which those charges' lowest forms tie. Unless they say otherwise, levels are counted from the same method's conduction edge in the perfect cell, with its atoms at rest, so a positive one is in the band. The valence edge is that cell's highest filled level, and a level under it means that the holes would rather be in the band. Two charges' forms may lie at different places, and what is calculated from both then includes the energy of that move. The edges are from a 2×2×2 mesh through Γ. Electrons that spread over more than a quarter of the atoms are the band's, and give no value. Atoms' charges and spins, lengths and harmonic wavenumbers are r²SCAN's, the last with all but the defect's own atoms held. A free energy adds the ideal gases, those atoms' modes and an O₂'s spin states, less the chosen O's three modes for each O of the film that those atoms include or replace, and no other change in the film's vibrations or edges. To see whether the glass itself had relaxed, each of r²SCAN's forms was undone and relaxed, which can miss a gain. A form one hop away wasn't, and may include one. It's the end of a hop that was recorded, and others may end lower. In, Ga and Zn count as bonded to O, F or N within 2.65, 2.35 and 2.5 Å, and to Cl within 0.35 more. Two anions are bonded within 2.1 Å, or 2.3 with Cl. A metal's count of O leaves out an added O₂. Its bond to O is broken or made if it passes that length by 0.15 Å on both sides. Coordinates are in Å from the middle of the defect's anions, or from the O that has most of a lone hole, as are a form's distances to the chosen site and to other forms. The film's change leaves out any atom that is added or taken out, with its bonds.", "film's_making": "The film is modelled by 8 cubic, periodic and stoichiometric cells of 168 atoms, with no surface and no hydrogen of their own. A learned potential cooled each from a melt, at 10 K/ps from 1,900 to 700 K, at no pressure. r²SCAN relaxed the cells to zero pressure, though a cube keeps a shear stress of about 1 GPa, and aged them: it put a vacancy (neutral, and +2) or a proton at each O, or a hydride beside each metal atom, relaxed, undid that and relaxed again, and kept any form that was over 0.04 eV lower with no O–O or metal–metal bond. A wider search can still find lower ones. A sputtered or ALD film isn't made so, and its structure may differ.", "known_errors": "At 30 sites of ten such defects in three compositions, r²SCAN's search was repeated with up to twice the starts and other random shakes. Of their 55 forms, 51 kept their energy within 0.05 eV. The other four differed by 0.3 to 0.5 eV (20 to 35% of r²SCAN's mean gap), two each way, so a search can miss a lower form. The two that fell were among the five traps beside F or Cl, so the level (+1/−1) may well be too high, there by 0.15 eV. In cells four times as large, relaxed again in r²SCAN at the lower cutoff and with no new search, 55 formation energies moved by 0.13 eV, and 39 levels by 0.12 (root mean squares; both about 9% of that gap). Those of charged added O, of two holes and of two trapped electrons moved by up to 0.5. At the same structures, 16 r²SCAN levels differed in VASP by 0.04 eV, and 47 formation energies by 0.08 (root mean squares; 3 and 6% of that gap). At 15 sites this defect's formation energy at +1 was higher there, by 0.13 eV (9%) on average, for a reason that we haven't traced. From each method's conduction edge, 27 two-electron levels of added O, and of N, F or Cl in an O's place, lay on average 0.60 eV higher in r²SCAN than in the RPA with G₀W₀'s edge, and 0.42 higher in HSE06 (20 and 14% of G₀W₀'s gap). DD-PBE0's and HISS's differed from the RPA's by 2 and 4% of it (root mean squares).", "lab_check": "No energy or level of this defect in an amorphous film was compared with a measurement, so those and their trends with composition are unchecked. In crystals, the enthalpies of making ZnCl₂, GaCl₃ and InCl₃ from their metals' oxides and Cl₂, with O₂ given off, were compared with measured ones, at 298 K and with r²SCAN's harmonic modes. HSE06's were 0.06 eV off for each Cl (a root mean square; 25% of these small enthalpies), within our bar of 0.2 eV, r²SCAN's 28%, DD-PBE0's 24% and HISS's 9%. HSE06's changes between metals were off by 12% of the measured changes, within our bar of 50%. None has dispersion, which would lower these open crystals, so errors may cancel there. HSE06's gap of amorphous InGaZnO₄ is 21% under measured ones, and DD-PBE0's and HISS's are 8 to 9% over.", "cell": {"atoms": "In12 Ga36 Zn24 O96", "side_Å": 12.93, "film's_density_g/cm³": 5.48}, "site": "cell 7, site 104 (Ga2Zn), an O that was chosen at random, apart from its cell's others", "that_O_in_the_perfect_film": {"its_metals_(and_how_many_O_each_has)": "Ga at 1.84 Å (4 O), Ga at 1.85 Å (4 O), Zn at 1.99 Å (4 O)", "Bader_charge_e": -1.32, "electron's_potential_energy_over_the_mean_at_O_eV": -0.17, "atoms_within_3.5_Å_of_it_xyz": "O 0.00 0.00 0.00; Ga 0.80 0.99 -1.33; Ga 1.46 -0.87 0.72; Zn -1.82 -0.38 0.73; O 1.95 0.00 2.22; O -0.51 2.04 -2.11; O 1.11 -2.67 0.74; O 2.88 -0.64 -0.42; O -2.87 0.65 -0.58; O -1.70 0.78 2.40; O 1.30 -0.06 -2.76; O 2.25 1.94 -0.72; Ga -1.06 2.42 1.84; Ga -2.19 2.18 -1.32"}, "cell's_gap_eV": {"r²SCAN": 1.64, "HSE06": 2.83, "DD-PBE0": 3.98, "HISS": 3.75, "HSE06, relaxed": 2.88}, "calculated_static_permittivity_in_the_correction": 11.3, "charges": [{"charge": "+1", "starting_structures": "25", "it_is": "a chloride ion", "its_anions": [{"atom": "Cl", "its_metals_(and_how_many_O_each_has)": "Ga at 2.24 Å (4 O), Zn at 2.47 Å (3 O)", "Bader_charge_e": -0.64}], "from_the_chosen_site_Å": 0.34, "film's_change": {"furthest_move": "Ga by 1.38 Å", "move_over_0.5_Å": "2 Ga, 5 O, 2 Zn and 1 In", "bonds_broken": "1 Ga–O and 1 Zn–O", "bonds_made": "1 In–O, 2 Ga–O and 1 Zn–O"}, "atoms_within_3.5_Å_xyz": "Cl 0.00 0.00 0.00; Ga 1.18 1.14 -1.53; Zn -2.39 -0.09 0.62; O 2.86 0.03 -0.79; O -1.88 1.05 2.21; Ga -0.92 2.54 1.64; O -0.25 2.16 -2.32; O -2.91 0.97 -0.93; O 2.46 -0.02 2.11; Ga 3.04 -0.98 0.71; O 2.11 -2.60 0.49; O -2.56 -1.86 1.23; O -0.72 -3.19 -0.91; O 1.56 0.19 -3.04; Ga -1.94 2.41 -1.56; O 0.85 2.73 1.97", "its_own_atoms'_wavenumbers_cm⁻¹": [297, 185, 94], "formation_energy_eV": {"r²SCAN": 1.91, "HSE06": 2.48, "DD-PBE0": 2.97, "HISS": 3.1, "HSE06, relaxed": 2.5}, "of_which_the_images'_correction_in_r²SCAN_eV": 0.07, "to_add_for_a_free_energy_eV": {"against": "1 bar of Cl₂ and 0.2 bar of O₂"}}, {"charge": "−1", "starting_structures": "40, of which 20 shared their charge with a band, or had no bond to hold it", "it_is": "a chloride ion, with two electrons trapped near it", "its_anions": [{"atom": "Cl", "its_metals_(and_how_many_O_each_has)": "Ga at 2.22 Å (4 O), Zn at 2.69 Å (4 O)", "Bader_charge_e": -0.66}], "trapped_electrons": {"of_the_highest_filled_level": "Ga with 3 O has 21% (and gains 0.70 e), Ga with 3 O has 18% (and gains 0.50 e)", "closest_of_those_metals": "Ga–Ga at 2.47 Å, against 3.01 in the perfect film"}, "from_the_chosen_site_Å": 0.33, "film's_change": {"furthest_move": "O by 1.81 Å", "move_over_0.5_Å": "7 O, 3 Ga, 1 Zn and 1 In", "bonds_broken": "3 Ga–O and 2 Zn–O", "bonds_made": "4 In–O, 3 Ga–O and 3 Zn–O"}, "atoms_within_3.5_Å_xyz": "Cl 0.00 0.00 0.00; Ga 1.18 1.05 -1.56; Zn -2.61 -0.11 0.65; O 2.95 0.02 -0.85; O -1.92 0.98 2.24; Ga -0.93 2.44 1.68; O -0.25 2.06 -2.36; O -2.90 0.95 -0.96; O 2.56 0.22 1.95; O -2.50 -1.90 1.22; Ga 3.22 -0.91 0.70; Ga -1.90 2.39 -1.55; O 0.82 2.72 1.98; O 1.63 0.14 -3.09", "its_own_atoms'_wavenumbers_cm⁻¹": [296, 164, 100], "trapped_electrons'_Kohn–Sham_level_from_the_conduction_edge_eV": {"r²SCAN": -1.27, "HSE06": -2.02, "DD-PBE0": -3.06, "HISS": -2.69, "HSE06, relaxed": -2.01}, "formation_energy_eV": {"r²SCAN": 2.65, "HSE06": 2.75, "DD-PBE0": 2.29, "HISS": 2.69, "HSE06, relaxed": 2.7}, "of_which_the_images'_correction_in_r²SCAN_eV": 0.09, "to_add_for_a_free_energy_eV": {"against": "1 bar of Cl₂ and 0.2 bar of O₂"}}], "between_the_charges'_forms_in_r²SCAN_Å": {"+1 and −1": 0.0}, "levels_from_the_conduction_edge_eV": {"(+1/−1)": {"r²SCAN": 0.37, "HSE06": 0.13, "DD-PBE0": -0.34, "HISS": -0.21, "HSE06, relaxed": 0.1}}, "stablest_of_these_charges_at_the_conduction_edge,_before_any_hop": {"r²SCAN": "+1", "HSE06": "+1", "DD-PBE0": "−1", "HISS": "−1", "HSE06, relaxed": "+1"}, "those_methods_agree_on_it": false, "formation_energy_of_this_site's_bare_vacancy,_before_any_settling_elsewhere,_by_charge_eV": {"+2": {"r²SCAN": 4.08, "HSE06": 4.66, "DD-PBE0": 5.7, "HISS": 5.87, "HSE06, relaxed": 4.73}, "0": {"r²SCAN": 3.79, "HSE06": 3.69, "DD-PBE0": 3.75, "HISS": 4.03, "HSE06, relaxed": 3.69}}, "energy_of_filling_it_from_½Cl₂,_with_electrons_at_the_conduction_edge_eV": {"from charge 0 to +1": {"r²SCAN": -1.88, "HSE06": -1.21, "DD-PBE0": -0.78, "HISS": -0.92, "HSE06, relaxed": -1.19}, "from charge +2 to +1": {"r²SCAN": -2.17, "HSE06": -2.18, "DD-PBE0": -2.73, "HISS": -2.76, "HSE06, relaxed": -2.24}}, "if_it_parts_into_that_vacancy_and_a_distant_ion": {"added_ions_compared_in_this_cell": 1, "formation_energy_of_the_lowest_at_−1_eV": {"r²SCAN": -1.12, "HSE06": -0.96, "DD-PBE0": -1.48, "HISS": -1.42, "HSE06, relaxed": -1.0}, "its_sum_with_the_neutral_vacancy's_eV": {"r²SCAN": 2.67, "HSE06": 2.73, "DD-PBE0": 2.28, "HISS": 2.61, "HSE06, relaxed": 2.69}, "that_sum_over_the_searched_form_at_−1_eV": {"r²SCAN": 0.02, "HSE06": -0.02, "DD-PBE0": -0.02, "HISS": -0.08, "HSE06, relaxed": -0.01}, "level_(+1/−1)_with_that_sum,_from_the_conduction_edge_eV": {"r²SCAN": 0.38, "HSE06": 0.13, "DD-PBE0": -0.35, "HISS": -0.25, "HSE06, relaxed": 0.1}}, "notes": ["At charge −1, the film doesn't go back once the defect is undone, but in r²SCAN stays 0.40 eV over where it began.", "In r²SCAN, HSE06 and relaxed HSE06 it's a shallow donor here, unless the ion can leave its site behind, and this form at −1 is at most metastable."], "note_on_the_runs": "A run of rough relaxations has up to four, with the time of all and the steps of the longest.", "run_times": ["rough r²SCAN relaxations of a search, in our DFT code, 34 runs (168 atoms): 97 to 2,180 s each on 4 vCPUs (AMD EPYC, Intel Xeon).", "relaxations with a learned potential, and not DFT (168 atoms): 5 s on one shared H100.", "r²SCAN relaxation and single point, in our DFT code, 3 runs (168 atoms): 170 to 678 s each on 8 vCPUs (AMD EPYC, Intel Xeon).", "single points in HSE06, DD-PBE0, HISS, with the search for lower states, in our DFT code, 2 runs (168 atoms): 41 to 62 s each on one H100.", "HSE06 relaxation and single point, in our DFT code, 2 runs (168 atoms): 28 to 32 s each on one H100.", "r²SCAN force constants by finite differences, in our DFT code, 3 runs (168 atoms): 204 to 421 s each on 8 vCPUs (AMD EPYC, Intel Xeon).", "the molecule Cl₂ in each method, with its modes, in our DFT code (2 atoms): 507 s on 8 vCPUs (Intel Xeon).", "the molecule O₂ in each method, in our DFT code (2 atoms): 68 s on one H200.", "rough r²SCAN relaxations of a search, in our DFT code (168 atoms): 10 s on one H200.", "r²SCAN relaxation and single point, in our DFT code (168 atoms): 14 s on one H200.", "single points in HSE06, DD-PBE0, HISS, with the search for lower states, in our DFT code (168 atoms): 38 s on one H200.", "HSE06 relaxation and single point, in our DFT code (168 atoms): 30 s on one H200.", "single points in r²SCAN, HSE06, DD-PBE0, HISS, with the search for lower states, in our DFT code (168 atoms): 137 s on one H200.", "single points in HSE06, with the search for lower states, in our DFT code (168 atoms): 41 s on one H200."]}